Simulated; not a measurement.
{"material": "amorphous Al₂Hf₂O₇ on SiGe", "family": "amorphous insulators on silicon, germanium and other cubic channels", "design": {"channel": "SiGe", "host": "Al", "guest": "Hf", "share": 0.5, "nitrogen": 0}, "what": "one cell of amorphous Al₂Hf₂O₇", "formula": "Al20Hf20O70", "method": "Quenched from the melt with the learned potential PET-MAD, which also gave the vibrations, and relaxed with its cell in r²SCAN (our DFT code). The gap with vibrations is from one snapshot, so its difference from the gap at rest is noisy. A gap is at Γ. It passes over one filled level for every 20 anions, and up to as many empty ones that are spread over fewer than ten atoms. The optical permittivity is from r²SCAN in VASP.", "check_against_measurements": {"summary": "This method failed its check, against internal photoemission from one group on 12 channels and photoemission from seven groups on silicon. Between channels, a change in the insulator's conduction edge over the channel's valence edge was 0.68 eV off (root mean square), where 0.5 was allowed and predicting no change gives 0.70. A change of insulator was 0.69 eV off for electrons, against 0.64, and 0.87 for holes, against 0.92. Without silica, both were about twice as far off as predicting no change. Against internal photoemission, the conduction edges of insulators other than silica lay 0.5 eV too low on silicon, on average, and 0.5 eV too high on germanium. Barriers for holes were 0.7 eV too high on average, and Al₂O₃'s and HfO₂'s on silicon 0.9 to 2.3 eV too high. Nine of the alloy channels weren't compared, SiGe among them. The channel's gap, which the barrier for electrons subtracts, is unchecked, as are the density, the permittivity and the bonds.", "properties": {}}, "caveats": ["By our own rule, a cell is partly crystallised if its cations' strongest Bragg peak is over half a perfect crystal's. Glassy ones have 0.15 to 0.4 of it, and some lie between.", "The hybrid's gaps of these glasses can miss those of real films by about 2 eV either way. Silica's is 9.9 eV against a measured 8.9 (Afanas'ev and Stesmans, 2000)."], "quench_ps": 14.1, "partly_crystallised": false, "density_g_cm3": 6.519, "optical_permittivity_zz": 3.505, "gap_ev": {"r2scan": 4.576, "hse06": 5.682, "dielectric_dependent_pbe0": 6.777, "dielectric_dependent_pbe0_with_vibrations": 6.421}, "cations": {"Al": {"anions_around": 4.6, "median_bond_angstrom": 1.815}, "Hf": {"anions_around": 6.35, "median_bond_angstrom": 2.115}}, "largest_force_left_ev_angstrom": 0.037, "structure_from_learned_potential": {"lattice_angstrom": [[11.036, 0.0, 0.0], [0.0, 11.036, 0.0], [0.0, 0.0, 11.036]], "sites_fractional": [["O", 0.7897, 0.9467, 0.4984], ["Al", 0.3722, 0.7239, 0.5719], ["O", 0.2837, 0.335, 0.6188], ["O", 0.3366, 0.0186, 0.5302], ["Al", 0.2966, 0.623, 0.3281], ["O", 0.9451, 0.7298, 0.4092], ["Al", 0.583, 0.5621, 0.7126], ["O", 0.4333, 0.1219, 0.056], ["O", 0.0839, 0.3638, 0.706], ["Hf", 0.9941, 0.028, 0.1687], ["O", 0.9115, 0.0365, 0.7267], ["Hf", 0.6039, 0.2804, 0.703], ["O", 0.1834, 0.1286, 0.6639], ["Hf", 0.0822, 0.4741, 0.867], ["O", 0.6727, 0.5755, 0.8419], ["O", 0.9952, 0.4626, 0.0376], ["O", 0.8074, 0.8471, 0.8854], ["Hf", 0.6558, 0.6734, 0.2526], ["Al", 0.1458, 0.2095, 0.0468], ["O", 0.6423, 0.5259, 0.136], ["O", 0.1946, 0.1858, 0.3542], ["Al", 0.4669, 0.8825, 0.3595], ["Al", 0.6426, 0.6008, 0.9941], ["O", 0.2747, 0.8251, 0.0951], ["Hf", 0.4953, 0.4377, 0.2058], ["O", 0.7088, 0.1944, 0.3859], ["O", 0.7717, 0.0671, 0.9598], ["O", 0.0441, 0.6704, 0.8848], ["Al", 0.4082, 0.3718, 0.8994], ["Hf", 0.524, 0.0131, 0.5763], ["O", 0.126, 0.2824, 0.9061], ["O", 0.5321, 0.2435, 0.2188], ["Hf", 0.1329, 0.8335, 0.9605], ["O", 0.5908, 0.4076, 0.3654], ["O", 0.6141, 0.7487, 0.0745], ["Hf", 0.6271, 0.2075, 0.0495], ["O", 0.4406, 0.6431, 0.6976], ["Hf", 0.4257, 0.0728, 0.8875], ["O", 0.7643, 0.3105, 0.0771], ["Hf", 0.7262, 0.0139, 0.3166], ["O", 0.0108, 0.5247, 0.551], ["Al", 0.687, 0.483, 0.4637], ["Hf", 0.2903, 0.1876, 0.5064], ["O", 0.089, 0.8973, 0.2693], ["O", 0.6268, 0.4537, 0.6033], ["O", 0.4956, 0.2095, 0.55], ["O", 0.775, 0.3056, 0.7271], ["Hf", 0.3518, 0.1501, 0.2098], ["Hf", 0.1901, 0.4805, 0.5712], ["O", 0.4917, 0.6214, 0.2818], ["O", 0.3188, 0.483, 0.2494], ["O", 0.5308, 0.9248, 0.9531], ["O", 0.6495, 0.0517, 0.1539], ["Al", 0.345, 0.6086, 0.8277], ["O", 0.8363, 0.91, 0.1818], ["O", 0.1846, 0.0685, 0.1264], ["O", 0.1858, 0.5888, 0.7239], ["O", 0.4703, 0.6183, 0.9511], ["O", 0.3135, 0.595, 0.4891], ["O", 0.0037, 0.9692, 0.9866], ["O", 0.1293, 0.6315, 0.3061], ["O", 0.37, 0.9828, 0.2695], ["O", 0.3288, 0.7814, 0.3305], ["Al", 0.913, 0.3384, 0.116], ["O", 0.9056, 0.207, 0.5371], ["O", 0.2964, 0.7516, 0.8811], ["Al", 0.5538, 0.2465, 0.3868], ["Hf", 0.8327, 0.6711, 0.8109], ["Al", 0.0187, 0.747, 0.2645], ["O", 0.5738, 0.1938, 0.8662], ["O", 0.9181, 0.5019, 0.7823], ["O", 0.1396, 0.4155, 0.4029], ["O", 0.7201, 0.634, 0.4221], ["O", 0.3433, 0.2352, 0.8367], ["O", 0.0388, 0.742, 0.0998], ["Al", 0.8261, 0.0792, 0.6064], ["Hf", 0.9831, 0.5199, 0.3684], ["Al", 0.0993, 0.7297, 0.7103], ["Hf", 0.4302, 0.7857, 0.0069], ["O", 0.4828, 0.8299, 0.5157], ["O", 0.2607, 0.9931, 0.8888], ["O", 0.2799, 0.4741, 0.8926], ["O", 0.432, 0.9739, 0.7301], ["O", 0.9313, 0.3596, 0.2755], ["O", 0.9955, 0.2031, 0.0969], ["O", 0.7139, 0.6866, 0.6602], ["O", 0.233, 0.794, 0.6179], ["O", 0.4932, 0.365, 0.0331], ["Al", 0.2008, 0.2568, 0.7592], ["Al", 0.246, 0.8879, 0.239], ["Al", 0.8862, 0.9916, 0.8706], ["Hf", 0.244, 0.961, 0.7037], ["O", 0.6163, 0.8453, 0.2971], ["O", 0.6692, 0.0973, 0.6484], ["O", 0.8947, 0.1062, 0.3015], ["O", 0.832, 0.4142, 0.4661], ["O", 0.1, 0.8728, 0.782], ["O", 0.8962, 0.6138, 0.2265], ["Al", 0.943, 0.6154, 0.0714], ["Al", 0.862, 0.2497, 0.3832], ["O", 0.3829, 0.2806, 0.3619], ["O", 0.5506, 0.0318, 0.3965], ["Al", 0.2345, 0.3473, 0.2957], ["Hf", 0.9092, 0.376, 0.6381], ["Hf", 0.7103, 0.9157, 0.0374], ["Hf", 0.8214, 0.7655, 0.5308], ["O", 0.2435, 0.2929, 0.1432], ["O", 0.9436, 0.7377, 0.6639], ["O", 0.5022, 0.4203, 0.7805], ["O", 0.8091, 0.6363, 0.9956]]}, "structure_after_r2scan": {"lattice_angstrom": [[10.633, -0.107, -0.036], [-0.107, 11.096, 0.161], [-0.036, 0.161, 11.294]], "sites_fractional": [["O", 0.7933, 0.947, 0.5016], ["Al", 0.3739, 0.7247, 0.5767], ["O", 0.2823, 0.3332, 0.6177], ["O", 0.3259, 0.0195, 0.5327], ["Al", 0.3098, 0.6178, 0.3291], ["O", 0.9401, 0.7319, 0.402], ["Al", 0.5902, 0.5589, 0.7106], ["O", 0.4367, 0.1205, 0.0542], ["O", 0.0779, 0.3664, 0.7042], ["Hf", 0.9968, 0.0303, 0.167], ["O", 0.9166, 0.0397, 0.728], ["Hf", 0.6058, 0.2749, 0.7035], ["O", 0.1764, 0.1292, 0.6694], ["Hf", 0.0759, 0.474, 0.8634], ["O", 0.6693, 0.5797, 0.8447], ["O", 0.9979, 0.4655, 0.0382], ["O", 0.8041, 0.852, 0.8854], ["Hf", 0.6603, 0.6736, 0.2531], ["Al", 0.1437, 0.2169, 0.0431], ["O", 0.6441, 0.5284, 0.1395], ["O", 0.1662, 0.1931, 0.3649], ["Al", 0.4682, 0.8851, 0.3635], ["Al", 0.6423, 0.5995, 0.996], ["O", 0.2791, 0.828, 0.0951], ["Hf", 0.4941, 0.4324, 0.2014], ["O", 0.7134, 0.1932, 0.3798], ["O", 0.7737, 0.0713, 0.9608], ["O", 0.0407, 0.6705, 0.881], ["Al", 0.4116, 0.3698, 0.8952], ["Hf", 0.5217, 0.0159, 0.5754], ["O", 0.1176, 0.2846, 0.9026], ["O", 0.5342, 0.2435, 0.2154], ["Hf", 0.1309, 0.8365, 0.9586], ["O", 0.5811, 0.4021, 0.3676], ["O", 0.6169, 0.7499, 0.0786], ["Hf", 0.6306, 0.2062, 0.0479], ["O", 0.443, 0.6413, 0.7001], ["Hf", 0.4251, 0.0725, 0.889], ["O", 0.7631, 0.3189, 0.0798], ["Hf", 0.7296, 0.0145, 0.3178], ["O", 0.0092, 0.5331, 0.5476], ["Al", 0.6836, 0.4767, 0.4604], ["Hf", 0.2768, 0.1878, 0.5074], ["O", 0.0912, 0.8959, 0.2632], ["O", 0.649, 0.4502, 0.6081], ["O", 0.4948, 0.2084, 0.5483], ["O", 0.7825, 0.2939, 0.7349], ["Hf", 0.3514, 0.1483, 0.2029], ["Hf", 0.1917, 0.483, 0.5743], ["O", 0.4873, 0.6169, 0.2756], ["O", 0.3164, 0.4738, 0.2586], ["O", 0.5318, 0.9265, 0.9559], ["O", 0.6555, 0.0509, 0.1547], ["Al", 0.346, 0.6098, 0.8294], ["O", 0.841, 0.9056, 0.1845], ["O", 0.1861, 0.0753, 0.1181], ["O", 0.1852, 0.5884, 0.7255], ["O", 0.4697, 0.6161, 0.9566], ["O", 0.3193, 0.5991, 0.4913], ["O", 0.0033, 0.9711, 0.9868], ["O", 0.1325, 0.635, 0.3018], ["O", 0.3644, 0.985, 0.2744], ["O", 0.3367, 0.7782, 0.3314], ["Al", 0.9166, 0.3422, 0.12], ["O", 0.9086, 0.2103, 0.5368], ["O", 0.2967, 0.7502, 0.8825], ["Al", 0.552, 0.2381, 0.3838], ["Hf", 0.8325, 0.6769, 0.8109], ["Al", 0.0132, 0.7489, 0.2587], ["O", 0.5763, 0.1951, 0.8664], ["O", 0.9111, 0.5058, 0.7758], ["O", 0.1432, 0.4202, 0.4111], ["O", 0.7136, 0.6291, 0.4231], ["O", 0.339, 0.2346, 0.8389], ["O", 0.0396, 0.7414, 0.0973], ["Al", 0.8328, 0.0781, 0.6053], ["Hf", 0.9852, 0.5233, 0.3689], ["Al", 0.101, 0.7292, 0.7151], ["Hf", 0.4319, 0.7828, 0.0077], ["O", 0.484, 0.8348, 0.5194], ["O", 0.2568, 0.9893, 0.8885], ["O", 0.2809, 0.4712, 0.8885], ["O", 0.4331, 0.9842, 0.7315], ["O", 0.9441, 0.3606, 0.2741], ["O", 0.9906, 0.2054, 0.096], ["O", 0.71, 0.6836, 0.6581], ["O", 0.2349, 0.7952, 0.6248], ["O", 0.4942, 0.3642, 0.0295], ["Al", 0.1944, 0.2576, 0.7578], ["Al", 0.2507, 0.877, 0.2388], ["Al", 0.8861, 0.9973, 0.8694], ["Hf", 0.2394, 0.9634, 0.7044], ["O", 0.6189, 0.8432, 0.3035], ["O", 0.6723, 0.0968, 0.6474], ["O", 0.9029, 0.1048, 0.3024], ["O", 0.8334, 0.4104, 0.456], ["O", 0.0946, 0.8706, 0.7834], ["O", 0.8892, 0.6147, 0.2242], ["Al", 0.9438, 0.6135, 0.0726], ["Al", 0.8734, 0.2481, 0.3823], ["O", 0.3779, 0.2588, 0.3583], ["O", 0.5504, 0.0344, 0.397], ["Al", 0.2222, 0.3399, 0.2998], ["Hf", 0.8998, 0.3822, 0.6343], ["Hf", 0.7144, 0.9169, 0.0397], ["Hf", 0.8202, 0.7638, 0.5284], ["O", 0.2395, 0.2943, 0.1474], ["O", 0.9443, 0.7405, 0.6595], ["O", 0.507, 0.4168, 0.7753], ["O", 0.8102, 0.6379, 0.9925]]}, "run_times": ["r²SCAN and HSE06 on the channel's crystal in our DFT code (8 atoms): 40 s on 16 vCPUs (AMD EPYC).", "melt, quench and vibrations of the glass with PET-MAD, 6 runs (110 atoms): 1,183 to 3,055 s each on 4 vCPUs (AMD EPYC, Intel Xeon).", "r²SCAN relaxation of the glass in our DFT code, 6 runs (110 atoms): 103 to 421 s each on 16 vCPUs (AMD EPYC, Intel Xeon).", "levels of the glass in our DFT code, once with HSE06 and twice with dielectric-dependent PBE0, 6 runs (110 atoms): 289 to 497 s each on 16 vCPUs (AMD EPYC).", "melt and quench of the insulator on the channel with PET-MAD, 10 runs (236 atoms): 584 to 1,478 s each on 16 vCPUs (AMD EPYC, Intel Xeon).", "r²SCAN relaxation of the stack in our DFT code, 10 runs (236 atoms): 184 to 511 s each on 16 vCPUs (AMD EPYC, Intel Xeon)."]}